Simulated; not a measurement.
{"formula": "Mg2Au5", "space_group": "C2/c", "property": "orbital make-up of the electronic states", "method": {"name": "r²SCAN, with Löwdin's projections of the states", "program": "our DFT code", "known_error": "In our tests on 61 crystals, our DFT code and VASP agreed within 0.05 eV on a centre and 1 point on a share nine times in ten, but another choice of orbitals often changes a share by 10 to 60% of itself, and typically moves a centre by 0.1 eV, or by 0.3 for an early metal's d and 0.7 for a metal's p."}, "notes": ["Our DFT code projects the states on free atoms' orbitals, made orthogonal by Löwdin's method, and our own script averages over energy, so counts and shares are approximate.", "A shell's centre is the mean energy of the middle 80% of its filled states, over all its element's atoms, and its marks are the means around their 10% and 90% points. Its count includes its share of the bonds, so a formally empty shell has one too.", "Energies are from the Fermi level, and states are counted down to −12 eV. A shell may have gaps between its marks, so its centre is a mean and needn't be a level. Weight in a distant band can pull a mark far out, and the centre too.", "Densities of states are of both spins, and are converged to about 5%, except beside narrow peaks and in dips. Those at the Fermi level are averaged over about 0.1 eV, so beside a steep edge they take in its tail.", "These states are calculated without spin–orbit coupling, which would split Au 5d."], "caution": "Some of these results are doubtful; see the notes after them.", "structure": {"cell": {"a": 13.149, "b": 4.953, "c": 7.508, "beta": 93.09}, "sites": [["Mg", "8f", 0.0803, 0.1897, 0.1016], ["Au", "4e", 0, 0.6889, 0.25], ["Au", "8f", 0.1323, 0.3082, 0.4572], ["Au", "8f", 0.2134, 0.1816, 0.8174]], "relaxed_in": "r²SCAN", "starting_structure": "a calculated one from the Alexandria database"}, "values": {"filled_shells": {"Au 5d": {"electrons_per_atom": 9.8, "centre_eV": -4.67, "lower_mark_eV": -6.3, "upper_mark_eV": -2.9}}, "states_at_the_fermi_level_per_eV_per_atom": 0.26, "mean_states_per_eV_per_atom_in_ranges_from_the_fermi_level": {"−1.5 to 0 eV": 0.28, "−0.3 to 0 eV": 0.26, "0 to 0.3 eV": 0.26, "0 to 1.5 eV": 0.26}, "shares_at_the_fermi_level_percent": {"Au 5d": 16, "the rest": 84}, "states_at_the_fermi_level_per_eV_per_atom_of_its_element": {"Au 5d": 0.058}}, "ground_state": {"method": "r²SCAN", "program": "our DFT code", "energy_above_hull_meV_per_atom": 34, "magnetic_order": "none"}, "notes_on_the_results": {"notes": ["Within 1.5 eV of the Fermi level the density of states, per eV and atom and averaged over about 0.1 eV, is highest (0.30) at the lower end of that range. Within 1.5 eV of the Fermi level it is lowest (0.24) at +1.30 eV.", "The rest of the states lies in shells that aren't named, such as most elements' outer s, or in no orbital, as between the atoms. At the Fermi level it is so large that the named shells are a poor description. Most metals' empty p shells aren't projected on, so their neighbours' counts and shares take in part of that weight."]}, "run_times": {"this_property": ["Our DFT code, r²SCAN single point with density of states (14 atoms, 320 k-points, 1,764-point k-mesh for the density of states): 2.3 min on 16 vCPUs (Intel Xeon)."]}}